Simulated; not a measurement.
{"material": "Hf0.5Zr0.5O2 with Al on 12.5% of the cation sites and Mo on 6.25% of the cation sites, stress-free", "series": ["Hf0.5Zr0.5O2 with 2n Al on cation sites and n Mo on cation sites, in a cell of 32 formula units, stress-free: the number n changes", "Fluorite oxides with 4 Al on cation sites and 2 Mo on cation sites, in a cell of 32 formula units, stress-free: the host changes", "Hf0.5Zr0.5O2 with 4 X on cation sites and 2 Mo on cation sites, in a cell of 32 formula units, stress-free: the element X changes"], "method": "Plane-wave PAW DFT in our DFT code, with static nuclei, in a neutral periodic cell of 32 formula units, Hf13Zr13Al4Mo2O64. Structures were searched with the learned potential PET-MAD, which also proposed the steps, and relaxed on r²SCAN+rVV10's forces at the k-point (¼, ¼, ¼). Values in r²SCAN, PBEsol and LDA are each relaxed again in that functional, on its own lattice, and HSE06's are single points on the r²SCAN+rVV10 structures. Energies, gaps and charges are taken on four k-points that include Γ, after a search for lower electronic states, which also tries spin in the main method, and in the others if the gap is narrow. A gap is between the last filled and the first empty level there, a defect's included. The smooth cutoff is centred at 570 eV, or 510 eV in HSE06. The cell's edges are free and its angles held. The polar phase's long axis is a, its polar and spacer layers alternate along b, and its polar axis is c. Space groups are those of the pure oxides. The starting state was tested for a plateau by relaxing its atoms further, towards 0.001 eV/Å, and then its cell if they moved, and any fall of over 0.5 meV per formula unit was kept. The reversed states and any minimum on a route weren't tested so. The cations are in one fixed quasi-random arrangement. Coordinations are Hoppe's effective ones, with their weighted bond lengths. The dopants' and vacancies' sites aren't searched again in the reversed state, so it can differ in energy. Uniform reversal is a climbing elastic band on which the rows of anions along c are held in step, as is the ions' net shift along a and b. The atoms are otherwise free. A barrier is its top over the starting state. That top wasn't tested for a second unstable direction, so a lower way may lie beside it. The polarisation is half the charge that a reversal moves along c, by Berry phases. Those phases, and the images' and the reversed state's energies, are at (¼, ¼, ¼). The steepest slope is the field along c at which the band's own path would run downhill throughout. Nothing is relaxed in a field, so it only estimates the intrinsic coercive field. Real films switch by nuclei and moving walls, at lower fields. The free path holds no atoms, and its barrier depends on the cell's size. It was searched with PET-MAD, on which its way between the saddles rests. The other methods have only the saddle that is highest in the main one.", "known_errors": ["The checks against measurements give mean differences, for r²SCAN+rVV10 unless another method is named. Our marks were set beforehand. A value's is in brackets, and changes between compositions or stresses have to be within 50% of their size, with 80% going the right way.", "The polarisation by the tetragonal route, against spontaneous ones inferred from Y-doped HfO2 films: 12% off on 3 values (mark 20%). This met our marks.", "That polarisation, against √3 times the remanent one of (111) HfO2 films with Ce, Y or Zr: 2.1 times as large on 5 values (mark 20%); the changes are 46% off; 2 of 2 go the right way. This missed our marks. A remanent value counts only the part of a film that is polar and switches.", "The steepest slope of a uniform reversal's energy against its polarisation, on the route where it's least, against the coercive fields along c of (111) HfO2 films with Ce, Y or Zr: 7.7 times as large on 5 values (mark 50%). This missed our marks. Films switch by nuclei and moving walls.", "Barriers have no measured values. Other dopants weren't checked, nor the effects of vacancies or strain.", "VASP's r²SCAN+rVV10 differs by 4% on 22 barriers (of 74 meV per formula unit on average).", "In undoped crystals, on 24 barriers (of 106 meV per formula unit on average), the differences from the RPA are 5% for r²SCAN+rVV10, 7% for r²SCAN, 5% for PBEsol, 9% for LDA and 12% for HSE06.", "The free path is searched twice, the second time harder, and the lower sound one is kept. ", "Our DFT code warns that the Berry phases' mesh is coarse, but 2×2×4 k-points changed 15 polarisations by 0.3% at most.", "Another quasi-random arrangement of the dopants changed 48 uniform barriers by 11% on average, and 37 meV per formula unit at most."], "doubts": ["Some of these results are doubtful; see the notes after them."], "starting_state": {"r²SCAN+rVV10": {"a_b_c_A": [5.276, 4.989, 5.03], "volume_per_cation_site_A3": 33.09, "by_element": {"Al": {"coordination": 5.0, "bond_A": 1.92, "bader_charge_e": 2.59}, "Hf": {"coordination": 6.3, "bond_A": 2.11, "bader_charge_e": 2.73}, "Zr": {"coordination": 6.4, "bond_A": 2.13, "bader_charge_e": 2.69}, "Mo": {"coordination": 4.7, "bond_A": 1.859, "bader_charge_e": 2.85}, "O": {"coordination": 2.9, "bond_A": 2.064, "bader_charge_e": -1.35}}, "mean_anion_shifts_from_fluorite_A": {"tetragonal_along_a": 0.4, "polar_along_c": 0.188, "antipolar_along_c": 0.266}}, "gap_eV": {"r²SCAN+rVV10": 2.12, "HSE06": 3.1}}, "uniform_reversal": {"by the tetragonal structure": {"motion": "The threefold oxygens go back through their fluorite sites, and the same layers end polar.", "no_band_to_a_reversed_state": "In r²SCAN+rVV10 the reversed state relaxed to a structure nearer to the tetragonal phase. It ended 0.35 Å rms from the pure tetragonal phase, with 1 atom over 0.7 Å from its sites, and 24% of the way to the polar phase.", "HSE06_along_the_band": {"about": "The r²SCAN+rVV10 top is image 2, where the start is 0. HSE06 was run on each inner image whose r²SCAN+rVV10 energy over the start is positive and exceeds 80% of HSE06's at that top, and its highest counts as its top. Its own path wasn't relaxed.", "energy_by_image_meV_per_formula_unit": {"1": 3.5, "2": 6.2}}, "r²SCAN+rVV10": {"tetragonal_minimum": "a distorted one, in which only 46% of the Hf and Zr that could have eight bonds keep them", "anions'_mean_travel_against_the_cations_A": 0.219, "effective_charge_of_an_anion_over_that_travel_e": -1.91, "images": {"charge_switched_uC_per_cm2": [0.0, 10.7, 21.5, 30.9, 37.4, 40.5], "energy_meV_per_formula_unit": [0.0, 6.7, 12.9, 0.6, -21.6, -37.7, -47.8], "largest_force_left_eV_per_A": 0.05}}, "top": {"r²SCAN+rVV10": {"a_b_c_A": [5.299, 5.006, 5.028], "volume_per_cation_site_A3": 33.34, "by_element": {"Al": {"coordination": 4.5, "bond_A": 1.879, "bader_charge_e": 2.59}, "Hf": {"coordination": 6.0, "bond_A": 2.102, "bader_charge_e": 2.73}, "Zr": {"coordination": 6.2, "bond_A": 2.121, "bader_charge_e": 2.69}, "Mo": {"coordination": 4.7, "bond_A": 1.854, "bader_charge_e": 2.86}, "O": {"coordination": 2.8, "bond_A": 2.047, "bader_charge_e": -1.35}}, "mean_anion_shifts_from_fluorite_A": {"tetragonal_along_a": 0.401, "polar_along_c": 0.128, "antipolar_along_c": 0.179}}, "gap_eV": {"r²SCAN+rVV10": 2.32, "HSE06": 3.34}}}, "with the layers changing roles": {"motion": "The spacer layers turn polar as the polar ones turn into spacers. Halfway is the Pbcn structure, or the tetragonal one where the antipolar shift vanishes.", "barrier_meV_per_formula_unit": {"r²SCAN+rVV10": 19.4, "PBEsol": 22.4, "HSE06": 0.2}, "HSE06_along_the_band": {"about": "The r²SCAN+rVV10 top is image 3, where the start is 0. HSE06 was run on each inner image whose r²SCAN+rVV10 energy over the start is positive and exceeds 80% of HSE06's at that top, and its highest counts as its top. Its own path wasn't relaxed.", "energy_by_image_meV_per_formula_unit": {"1": -1.1, "2": 0.2, "3": -4.6, "4": -14.3, "5": -23.4, "6": -28.9, "7": -27.0, "8": -23.4, "9": -20.9}}, "another_way": "In r²SCAN+rVV10 this band keeps an antipolar shift halfway, as the Pbcn structure does. A second band to the same state, begun by the tetragonal structure, has a barrier of 14.5 meV per formula unit. So this route's other values aren't for the lowest way to that state. It's also under the other routes' barriers to reversal.", "polarisation_uC_per_cm2": {"r²SCAN+rVV10": 35.5, "r²SCAN": 31.4, "PBEsol": 37.1, "LDA": 41.7}, "steepest_slope_as_a_field_there_and_back_MV_per_cm": {"r²SCAN+rVV10": [5.4, 8.1], "r²SCAN": [4.9, 8.4], "PBEsol": [5.8, 8.7]}, "reversed_state's_energy_meV_per_formula_unit": {"r²SCAN+rVV10": -18.7, "r²SCAN": -20.6, "PBEsol": -17.4, "LDA": -15.7}, "no_field": "In LDA the band takes another way, or is too irregular for one.", "antipolar_shift_near_halfway_A": {"r²SCAN+rVV10": 0.34, "r²SCAN": 0.35, "PBEsol": 0.34, "LDA": 0.04}, "r²SCAN+rVV10": {"anions'_mean_travel_against_the_cations_A": 0.378, "effective_charge_of_an_anion_over_that_travel_e": -1.94, "images": {"charge_switched_uC_per_cm2": [0.0, 8.8, 17.8, 26.5, 32.0, 36.0, 38.6, 41.7, 43.7, 48.9, 56.0, 64.0, 71.1], "energy_meV_per_formula_unit": [0.0, 6.0, 15.6, 19.5, 17.4, 13.9, 11.9, 11.8, 11.9, 8.6, -1.5, -13.9, -18.7], "largest_force_left_eV_per_A": 0.07}}, "top": {"r²SCAN+rVV10": {"a_b_c_A": [5.451, 4.954, 5.07], "volume_per_cation_site_A3": 34.23, "by_element": {"Al": {"coordination": 5.2, "bond_A": 1.92, "bader_charge_e": 2.6}, "Hf": {"coordination": 5.6, "bond_A": 2.076, "bader_charge_e": 2.73}, "Zr": {"coordination": 5.7, "bond_A": 2.097, "bader_charge_e": 2.69}, "Mo": {"coordination": 5.0, "bond_A": 1.867, "bader_charge_e": 2.88}, "O": {"coordination": 2.7, "bond_A": 2.037, "bader_charge_e": -1.35}}, "mean_anion_shifts_from_fluorite_A": {"tetragonal_along_a": 0.479, "polar_along_c": 0.053, "antipolar_along_c": 0.299}}, "gap_eV": {"r²SCAN+rVV10": 2.31, "HSE06": 3.28}}}, "across the cation planes": {"motion": "The threefold oxygens go on through a plane of cations, by the Pbcm structure. That moves charge the opposite way to the other two routes.", "barrier_meV_per_formula_unit": {"r²SCAN+rVV10": 161.2, "r²SCAN": 178.2, "PBEsol": 157.5, "LDA": 144.8, "HSE06": 197.9}, "polarisation_uC_per_cm2": {"r²SCAN+rVV10": 82.8, "r²SCAN": 86.3, "PBEsol": 81.6, "LDA": 79.8}, "steepest_slope_as_a_field_there_and_back_MV_per_cm": {"r²SCAN+rVV10": [14.3, 16.3], "r²SCAN": [15.9, 16.8], "PBEsol": [15.3, 15.8], "LDA": [16.0, 15.6]}, "reversed_state's_energy_meV_per_formula_unit": {"r²SCAN+rVV10": 3.3, "r²SCAN": 6.2, "PBEsol": 2.5, "LDA": -1.7}, "r²SCAN+rVV10": {"anions'_mean_travel_against_the_cations_A": 0.841, "effective_charge_of_an_anion_over_that_travel_e": -2.03, "images": {"charge_switched_uC_per_cm2": [0.0, 10.0, 21.4, 37.4, 56.5, 77.8, 103.3, 124.7, 141.8, 156.3, 165.7], "energy_meV_per_formula_unit": [0.0, 10.9, 40.4, 84.0, 136.6, 161.2, 140.1, 100.8, 55.7, 11.8, 3.3], "largest_force_left_eV_per_A": 0.08}}, "top": {"r²SCAN+rVV10": {"a_b_c_A": [5.213, 4.913, 4.987], "volume_per_cation_site_A3": 31.93, "by_element": {"Al": {"coordination": 5.0, "bond_A": 1.915, "bader_charge_e": 2.59}, "Hf": {"coordination": 6.4, "bond_A": 2.122, "bader_charge_e": 2.72}, "Zr": {"coordination": 6.3, "bond_A": 2.13, "bader_charge_e": 2.67}, "Mo": {"coordination": 5.1, "bond_A": 1.9, "bader_charge_e": 2.83}, "O": {"coordination": 2.9, "bond_A": 2.064, "bader_charge_e": -1.34}}, "mean_anion_shifts_from_fluorite_A": {"tetragonal_along_a": 0.369, "polar_along_c": 0.562, "antipolar_along_c": 0.591}}, "gap_eV": {"r²SCAN+rVV10": 1.31, "HSE06": 2.25}}}}, "easiest_uniform_route": {"r²SCAN+rVV10": "with the layers changing roles", "PBEsol": "with the layers changing roles", "HSE06": "with the layers changing roles", "note": "r²SCAN+rVV10 counts the second band with the layers changing roles. The other methods have only the first bands."}, "lowest_free_path_found": {"search": "PET-MAD relaxed 8 paths, towards 2 reversed states. The one that was kept, by its r²SCAN+rVV10 top, began as the route with the layers changing roles, taken as a moving front. It has 2 high summits in PET-MAD, of which r²SCAN+rVV10 refined 2. No path began from the second, lower band with the layers changing roles, which might have led to a lower one.", "barrier_meV_per_formula_unit": {"r²SCAN+rVV10": 3.0, "PBEsol": 5.6}, "r²SCAN+rVV10": {"barrier_eV_per_cell": 0.1, "barrier_over_the_lowest_uniform_one": 0.21, "rows_of_oxygen_at_the_top": {"under a fifth of the way": 1, "on their way": 13, "over four fifths of the way": 2}}, "top": {"r²SCAN+rVV10": {"a_b_c_A": [5.494, 4.93, 5.084], "volume_per_cation_site_A3": 34.42, "by_element": {"Al": {"coordination": 5.4, "bond_A": 1.93, "bader_charge_e": 2.6}, "Hf": {"coordination": 5.6, "bond_A": 2.072, "bader_charge_e": 2.72}, "Zr": {"coordination": 5.8, "bond_A": 2.099, "bader_charge_e": 2.69}, "Mo": {"coordination": 5.2, "bond_A": 1.875, "bader_charge_e": 2.89}, "O": {"coordination": 2.7, "bond_A": 2.04, "bader_charge_e": -1.35}}, "mean_anion_shifts_from_fluorite_A": {"tetragonal_along_a": 0.506, "polar_along_c": -0.038, "antipolar_along_c": 0.313}}, "gap_eV": {"r²SCAN+rVV10": 2.22, "HSE06": 3.19}}}, "changes": {"from": "Hf0.5Zr0.5O2, stress-free", "the barrier to uniform reversal with the layers changing roles, in meV per formula unit": {"r²SCAN+rVV10": -78.9, "PBEsol": -74.9, "HSE06": -54.1, "methods_agree_on_the_sign": "yes among these, but there is no value in LDA"}, "the barrier to uniform reversal across the cation planes, in meV per formula unit": {"r²SCAN+rVV10": 13.0, "r²SCAN": 16.4, "PBEsol": 5.1, "LDA": -3.5, "HSE06": 16.4, "methods_agree_on_the_sign": "no"}, "the barrier on the lowest free path found, in meV per formula unit": {"r²SCAN+rVV10": -53.8, "PBEsol": -50.7, "methods_agree_on_the_sign": "yes among these, but there is no value in r²SCAN and LDA", "note": "The two paths lead to different reversed states, by different routes, which the methods can rank differently."}, "the polarisation that reverses across the cation planes, in μC/cm²": {"r²SCAN+rVV10": 15.5, "r²SCAN": 17.8, "PBEsol": 14.6, "LDA": 13.1, "methods_agree_on_the_sign": "yes"}}, "r²SCAN+rVV10_structure_at_the_top_with_the_layers_changing_roles": {"cell_A": [[10.902, 0.0, 0.0], [0.0, 9.908, 0.0], [0.0, 0.0, 10.14]], "fractional_positions": {"Al": "0.0336 0.0046 0.0118; 0.5474 0.5073 0.5097; 0.4729 0.7516 0.7696; 0.7190 0.5042 0.2712", "Hf": "0.0209 0.9988 0.5088; 0.9808 0.2365 0.7570; 0.0115 0.5007 0.5151; 0.9765 0.7531 0.2551; 0.2631 0.2456 0.5146; 0.2865 0.7389 0.5139; 0.4833 0.2532 0.7545; 0.5332 0.5108 0.9946; 0.4807 0.7417 0.2505; 0.7282 0.0004 0.7642; 0.7754 0.2505 0.0113; 0.7674 0.2524 0.5095; 0.7698 0.7443 0.0114", "Zr": "0.9711 0.2437 0.2523; 0.0192 0.5088 0.9977; 0.9779 0.7643 0.7684; 0.2236 0.9972 0.2572; 0.2348 0.0031 0.7611; 0.2656 0.2484 0.0071; 0.2348 0.5058 0.7503; 0.2752 0.7463 0.9940; 0.5143 0.0096 0.0076; 0.5165 0.9811 0.5304; 0.7269 0.0022 0.2512; 0.7337 0.5098 0.7494; 0.7685 0.7443 0.4984", "Mo": "0.2101 0.5039 0.2598; 0.4757 0.2544 0.2806", "O": "0.1557 0.1321 0.1187; 0.0882 0.1278 0.3700; 0.1516 0.1298 0.6227; 0.0902 0.1236 0.8751; 0.0701 0.4008 0.1693; 0.1776 0.3987 0.4120; 0.0808 0.3878 0.6654; 0.1787 0.4010 0.9180; 0.1687 0.6218 0.1226; 0.0762 0.6108 0.3563; 0.1593 0.6234 0.6063; 0.1069 0.6409 0.8696; 0.0702 0.8996 0.1596; 0.1703 0.8800 0.4129; 0.0865 0.8909 0.6652; 0.1750 0.8994 0.9208; 0.4122 0.1498 0.1331; 0.3325 0.1400 0.3614; 0.3986 0.1187 0.6197; 0.3477 0.1193 0.8807; 0.3089 0.3798 0.1832; 0.4308 0.3600 0.4210; 0.3262 0.3501 0.6722; 0.4264 0.3617 0.9200; 0.4207 0.6338 0.0928; 0.3182 0.6231 0.3308; 0.4185 0.6109 0.5789; 0.3542 0.6335 0.8391; 0.3276 0.8621 0.1601; 0.4193 0.8559 0.4109; 0.3399 0.8522 0.6707; 0.4281 0.8575 0.9130; 0.6595 0.1273 0.1121; 0.5760 0.1373 0.3629; 0.6516 0.1203 0.6148; 0.5882 0.1273 0.8643; 0.5509 0.3752 0.1786; 0.6758 0.3980 0.4153; 0.5778 0.3918 0.6569; 0.6764 0.3950 0.9141; 0.6707 0.6031 0.1188; 0.5785 0.6120 0.3586; 0.6634 0.6146 0.5985; 0.5938 0.6418 0.8551; 0.5745 0.8899 0.1649; 0.6654 0.8976 0.4179; 0.5752 0.8707 0.6799; 0.6769 0.9000 0.9287; 0.9135 0.1197 0.1014; 0.8309 0.1289 0.3606; 0.9063 0.1206 0.6102; 0.8321 0.1394 0.8517; 0.8127 0.3672 0.1768; 0.9270 0.3506 0.4233; 0.8336 0.3621 0.6650; 0.9283 0.3573 0.9175; 0.9240 0.6441 0.0986; 0.8289 0.6226 0.3470; 0.9064 0.6289 0.6140; 0.8499 0.6262 0.8649; 0.8195 0.8508 0.1751; 0.9191 0.8598 0.4171; 0.8277 0.8602 0.6681; 0.9285 0.8789 0.9244"}}, "notes_on_the_results": {"doubts": ["In LDA the band with the layers changing roles settled on another way than in r²SCAN+rVV10, so its top (13.3 meV per formula unit) isn't counted as this route's barrier.", "In LDA no saddle was found near the free path's top, so it has no value there.", "The structure found as the free path's top lies no higher than an end of its path in r²SCAN (-12.4 meV per formula unit) and HSE06 (-24.7 meV per formula unit), so it's no top there, and isn't given as a barrier.", "The free path's top lies at -0.29 eV a cell in PET-MAD and 0.10 in r²SCAN+rVV10, where an atom has moved 0.36 Å from the path. So the search is a poor guide here, and it wasn't tested that this saddle still joins the two states."]}, "run_times": ["tighter r²SCAN+rVV10 relaxations of the phases in our DFT code, 11 runs (96 atoms): 64 to 112 s each on 8 vCPUs (AMD EPYC 9755).", "one route's r²SCAN+rVV10 relaxations and elastic bands in our DFT code, with starts and steps from PET-MAD, 4 runs (96 atoms): 918 to 1,657 s each on 8 vCPUs (AMD EPYC 9755).", "a search for paths with PET-MAD, and its r²SCAN+rVV10 saddles in our DFT code, 2 runs (96 atoms): 1,073 to 1,571 s each on 16 vCPUs (AMD EPYC 9755, Intel Xeon Platinum 8375C).", "r²SCAN+rVV10 single points in our DFT code, with a search for lower electronic states and Bader charges (96 atoms): 2,080 s on 8 vCPUs (AMD EPYC 9755).", "the phases, bands and saddle relaxed again in r²SCAN, in our DFT code, with steps from PET-MAD (96 atoms): 1,939 s on 8 vCPUs (AMD EPYC 9755).", "tighter r²SCAN relaxations of the phases in our DFT code (96 atoms): 425 s on 8 vCPUs (AMD EPYC 9755).", "r²SCAN single points in our DFT code, with a search for lower electronic states (96 atoms): 760 s on 8 vCPUs (AMD EPYC 9755).", "the phases, bands and saddle relaxed again in PBEsol, in our DFT code, with steps from PET-MAD (96 atoms): 1,420 s on 8 vCPUs (AMD EPYC 9755).", "tighter PBEsol relaxations of the phases in our DFT code (96 atoms): 328 s on 8 vCPUs (AMD EPYC 9755).", "PBEsol single points in our DFT code, with a search for lower electronic states (96 atoms): 241 s on 8 vCPUs (AMD EPYC 9755).", "the phases, bands and saddle relaxed again in LDA, in our DFT code, with steps from PET-MAD (96 atoms): 3,492 s on 8 vCPUs (AMD EPYC 9755).", "tighter LDA relaxations of the phases in our DFT code (96 atoms): 194 s on 8 vCPUs (AMD EPYC 9755).", "LDA single points in our DFT code, with a search for lower electronic states (96 atoms): 168 s on 8 vCPUs (AMD EPYC 9755).", "HSE06 single points in our DFT code, with a search for lower electronic states, 3 runs (96 atoms): 21 to 76 s each on one H100.", "r²SCAN+rVV10 single points in our DFT code, with a search for lower electronic states and Berry phases (96 atoms): 2,045 s on 8 vCPUs (AMD EPYC 9755).", "r²SCAN single points in our DFT code, with a search for lower electronic states and Berry phases (96 atoms): 1,312 s on 8 vCPUs (AMD EPYC 9755).", "PBEsol single points in our DFT code, with a search for lower electronic states and Berry phases (96 atoms): 445 s on 8 vCPUs (AMD EPYC 9755).", "LDA single points in our DFT code, with a search for lower electronic states and Berry phases (96 atoms): 519 s on 8 vCPUs (AMD EPYC 9755).", "r²SCAN+rVV10 single points in our DFT code, with a search for lower electronic states (96 atoms): 242 s on 8 vCPUs (AMD EPYC 9755)."]}